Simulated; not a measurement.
{"formula": "C12H10B2N2O2", "space_group": "P2_1/c", "property": "band gap under pressure", "method": {"name": "r²SCAN+rVV10, from cells of slightly less and more volume with the shape and atoms relaxed, at 0 K", "program": "dft", "known_error": "In our tests of r²SCAN on nine mostly stiff crystals without moments, the gap's dE/d ln V was on average 1.0 eV from the measured one and its dE/dP 7 meV per GPa, though a soft crystal's error per GPa can be many times that."}, "notes": ["Its molecules, chains or layers are only weakly bound to one another, so the modulus, and any slope per GPa, is rough.", "The remaining notes are on the crystal's structure and ground state.", "In a crystal of molecules, the gap in r²SCAN+rVV10 was typically 35 to 45% narrower than by G₀W₀ in our tests."], "caution": "Some of these results are doubtful; see the notes after them.", "structure": {"cell": {"a": 9.035, "b": 6.368, "c": 10.691, "beta": 119.92}, "sites": [["C", "4e", 0.1211, 0.1903, 0.4252], ["C", "4e", 0.139, 0.2218, 0.3043], ["C", "4e", 0.1969, 0.0186, 0.5166], ["C", "4e", 0.2328, 0.0827, 0.2698], ["C", "4e", 0.2874, 0.6188, 0.9806], ["C", "4e", 0.3061, 0.5893, 0.8594], ["H", "4e", 0.0459, 0.1993, 0.9475], ["H", "4e", 0.0777, 0.1432, 0.7361], ["H", "4e", 0.1837, 0.5079, 0.1106], ["H", "4e", 0.248, 0.1066, 0.1764], ["H", "4e", 0.434, 0.7363, 0.277], ["B", "4e", 0.4443, 0.6117, 0.4754], ["O", "4e", 0.37, 0.7017, 0.5522], ["N", "4e", 0.4027, 0.7446, 0.3553]], "relaxed_in": "r²SCAN+rVV10", "starting_structure": "a measured one from the Crystallography Open Database"}, "values": {"gap_slope_with_pressure_meV_per_GPa": -58.5, "gap_slope_with_log_volume_eV": 0.8, "least_direct_gap_slope_with_log_volume_eV": 0.75, "hydrostatic_bulk_modulus_GPa": 13.7}, "ground_state": {"method": "r²SCAN+rVV10", "program": "dft", "energy_above_hull_meV_per_atom": 258, "band_gap_eV": 3.36, "magnetic_order": "none"}, "notes_on_the_results": {"notes": ["With 2% less and more volume (steps of 0.02 in ln V), and the shape and atoms relaxed, the pressure changes by +0.30 and −0.25 GPa, which is a bulk modulus of 13.7 GPa. Each 1% of volume changes a by 0.56%, b by 0.05% and c by 0.18%, and the angles too.", "The r²SCAN+rVV10 gap changes by −16 meV when squeezed and by +16 meV when stretched, so dE/d ln V is 0.80 eV and dE/dP is −58.5 meV per GPa.", "The least direct gap changes by −15 meV when squeezed and by +15 meV when stretched, so its dE/d ln V is 0.75 eV and its dE/dP is −54.5 meV per GPa.", "A slope of under 1 eV in the volume is within the method's error, so even its sign is unsure."]}, "run_times": {"this_property": ["r²SCAN+rVV10 relaxation in a fixed cell, 9 runs (56 atoms, 72 k-points): from 25 s (2 steps) to 67 s (7 steps) on 16 vCPUs (Intel Xeon), summing to 6.6 min.", "r²SCAN+rVV10 single point with band energies, 3 runs (56 atoms, 24 k-points, bands at 43 k-points): 19 to 26 s each on 16 vCPUs (Intel Xeon), summing to 64 s.", "Together these used 2.0 vCPU-hours."]}}